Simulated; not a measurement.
{"film": "amorphous In–Ga–Zn oxide (In:Ga:Zn = 4:2:3)", "defect": "one H in an oxygen vacancy", "series": "Single H atoms in oxygen vacancies in amorphous In–Ga–Zn oxide (In:Ga:Zn = 4:2:3), from site to site", "method": "Plane-wave PAW DFT in our DFT code, at the one k-point (¼, ¼, ¼) and at the film's own fixed lattice. r²SCAN found the structures, with the middle of a smooth cutoff at 330 eV in the searches and then at 540 eV. HSE06, DD-PBE0 and HISS are single points at those structures, at 510 eV. DD-PBE0 has 1/ε∞ = 0.267 of exact exchange, by the film's calculated ε∞, and HISS is a double range-separated hybrid. An even number of electrons was relaxed without spin, and then tested for a lower magnetic state in r²SCAN, but in the hybrids only at saddles with a narrow gap. \"HSE06, relaxed\" is no single point, but has each structure converged again in HSE06. At each charge DFT relaxed starting structures about the site, and for a full shell that stayed there a learned potential proposed more. The lowest form at the site was taken, which needn't be the lowest in the cell. Where hops were searched, it then settled, step by step, into any lower minimum that it reaches with its electrons kept, either over less than 0.2 eV or, if that minimum is no hop away, by a way no higher than its lowest hop. Values are for the settled form unless they say otherwise. Only forms with the H on metal were searched, and a hydroxyl beside trapped electrons may lie lower. Further electrons count as the defect's if a metal within 4.2 Å of the H has a good share of them, so their trap may be a new bond beside it. Some starts at −1 moved metals or an O by 1 to 3 Å to make room for one, and how fast such a form arises is unknown. The learned potential followed up only the first round of those starts, and only where that gave a new or lower form. A formation energy has the Fermi level at the conduction edge, counts O from ½O₂ and H from ½H₂ at rest, and has Kumagai and Oba's correction for a charge's images. A level (q/q′) is the Fermi level at which those charges tie. Levels are counted from the same method's conduction edge in the perfect cell, with its atoms at rest, so a negative one is in the gap and a positive one in the band. That edge is at Γ, from a 2×2×2 mesh. Electrons that spread over more than a quarter of the atoms are the band's, and give no value. Atoms' shares and charges, lengths and harmonic wavenumbers are r²SCAN's. A free energy adds the ideal gas and three modes for each atom that comes or goes, and no other change in the film's vibrations or edges. To see whether the glass itself had relaxed, each full shell's form was undone, with any missing O put back in the best of up to 25 holes. A form one hop away wasn't, and may include such a gain. It's the end of one of the lowest few hops, and others may end lower. In, Ga and Zn count as bonded to O within 2.65, 2.35 and 2.5 Å, and to H within 2.45, 2.2 and 2.25. A bond to O is broken or made if it passes that by 0.15 Å on both sides. Coordinates are in Å from the O, the vacant site, the H or the middle of two H.", "film's_making": "The film is modelled by 6 cubic, periodic and stoichiometric cells of 168 atoms, with no surface and no hydrogen of their own. A learned potential cooled each from a melt, at 10 K/ps from 1,900 to 700 K, at no pressure. 2 more of this film's cells were dropped for beginning to crystallise. r²SCAN relaxed the cells to zero pressure, though a cube keeps a shear stress of about 1 GPa, and aged them: it put a vacancy (neutral, and +2) or a proton at each O, or a hydride beside each metal atom, relaxed, undid that and relaxed again, and kept any form that was over 0.04 eV lower with no O–O or metal–metal bond. A wider search can still find lower ones. A sputtered or ALD film isn't made so, and its structure may differ.", "known_errors": "At 34 sites r²SCAN's search was repeated with twice the effort and another seed. Of their 60 forms, 49 kept their energy within 0.05 eV. Seven came out lower, by up to 0.4 eV (about 30% of r²SCAN's gap), and four higher, by up to 0.75. Forms in five compositions were relaxed again in cells eight times as large, in r²SCAN at the lower cutoff and with no new search. Some bare vacancies then gave their electrons to the band, and fell by 0.4 to 1.5 eV (30% of r²SCAN's gap or more), so the small cell can hold forms that a film wouldn't. They were all three neutral ones whose filled level lay within 0.3 eV of the conduction edge, three of 13 from there to 0.7, and seven of nine at +1 within 0.6, but none of 13 deeper forms. With electrons kept at the defect, 39 levels moved by 0.05 eV (root mean square; 4% of that gap), and 81 formation energies by 0.06, but 20 others, in which more than five atoms move over 0.5 Å, by 0.18 (15%). At the same structures, 16 r²SCAN levels differed in VASP by 0.04 eV, and 40 formation energies by 0.07 (root mean squares; 3 and 5% of the gap). From each method's conduction edge, 29 levels lay on average 0.57 eV higher in r²SCAN than in the RPA with G₀W₀'s edge, and 0.40 higher in HSE06 (19 and 14% of G₀W₀'s gap). DD-PBE0's and HISS's differed from the RPA's by 2 and 5% of it (root mean squares), though their gaps are 17% wider. Those tests were made before starts that rearrange the film were added at −1. With about twice the starts, that form's energy then stayed within 0.05 eV at 11 of 16 sites, fell at two, by up to 0.7 eV (about half of r²SCAN's gap), and rose at three, by up to 0.5. In cells eight times as large, 20 forms with two electrons trapped beside one H were relaxed again too. Five of the nine whose filled level lay over r²SCAN's conduction edge or within 0.3 eV of it gave them to the band, but none of 11 deeper ones. With their electrons kept, their levels moved by 0.05 eV (root mean square; 3% of r²SCAN's gap). ", "lab_check": "We found no measured thermodynamic level or formation energy of this defect in an amorphous film, so those and their trends with composition are unchecked. In crystalline ZnO, r²SCAN makes H on an O site a shallow donor, as is observed. Five of hydrogen's harmonic wavenumbers in crystalline ZnO and In₂O₃ were 5.3% from measured ones in r²SCAN (root mean square, with the stretches' anharmonicity taken out), which just misses our bar of 5%. This defect's two were 8% low and 5% high. HSE06's gap of amorphous InGaZnO₄ is 21% under measured ones, and DD-PBE0's and HISS's are 8 to 9% over.", "cell": {"atoms": "In32 Ga16 Zn24 O96", "side_Å": 12.83, "film's_density_g/cm³": 6.04}, "site": "cell 1, site 121 (In2Ga2), an O that was chosen at random, apart from its cell's others", "that_O_in_the_perfect_film": {"its_metals_(and_how_many_O_each_has)": "Ga at 1.89 Å (4 O), Ga at 1.92 Å (5 O), In at 2.29 Å (5 O), In at 2.30 Å (6 O)", "Bader_charge_e": -1.32, "electron's_potential_energy_over_the_mean_at_O_eV": -0.45, "atoms_within_3.5_Å_xyz": "O 0.00 0.00 0.00; Ga -1.42 0.85 -0.91; Ga 1.60 1.05 0.07; In 0.07 -1.48 1.75; In 0.10 -1.63 -1.62; O 1.80 -0.23 1.77; O -0.73 0.21 -2.49; O -1.67 -0.47 2.34; O 1.25 2.25 -1.43; O -0.09 -2.97 0.27; O -1.61 2.62 -0.44; O -3.07 0.03 -0.62; O 2.07 -2.25 -1.10; O 3.23 0.43 -0.68; O 1.89 2.40 1.36"}, "cell's_gap_eV": {"r²SCAN": 1.17, "HSE06": 2.24, "DD-PBE0": 3.1, "HISS": 3.19, "HSE06, relaxed": 2.29}, "calculated_static_permittivity_in_the_correction": 13.1, "charges": [{"charge": "+1", "starting_structures": "28", "hydrogen_is": "H on metal", "hydrogen": [{"nearest_O_Å": 2.367, "its_metals": "Ga at 1.64 Å (3 O), Ga at 1.98 Å (4 O)", "Bader_charge_e": -0.48}], "from_the_chosen_site_Å": 0.98, "film's_change": {"furthest_move": "Zn by 0.74 Å", "move_over_0.5_Å": "1 Zn and 2 O", "bonds_broken": "2 Zn–O", "bonds_made": "1 In–O and 1 Zn–O"}, "atoms_within_3.5_Å_xyz": "H 0.00 0.00 0.00; Ga -1.17 0.12 -1.15; Ga 1.91 0.36 -0.37; O 1.89 -1.05 0.96; O -0.22 -0.73 -2.48; O -1.46 1.92 -1.00; O -1.53 -1.25 1.73; Zn -0.63 2.46 0.95; In 0.25 -2.31 1.52; O 1.51 1.43 -1.87; O 2.18 1.64 0.96; O -0.18 1.46 2.55; O -2.81 -0.76 -1.13; In 1.77 0.54 2.77; In 0.27 -2.71 -2.08", "H's_wavenumbers_cm⁻¹": [1663, 783, 690], "formation_energy_eV": {"r²SCAN": 3.19, "HSE06": 3.18, "DD-PBE0": 3.56, "HISS": 3.75, "HSE06, relaxed": 3.21}, "of_which_the_images'_correction_in_r²SCAN_eV": 0.1, "a_lower_form_one_hop_away": {"hop": "H moves among the metals", "barrier_in_r²SCAN_eV": 1.41, "formation_energy_eV": {"r²SCAN": 2.74, "HSE06": 2.82, "DD-PBE0": 3.21, "HISS": 3.5, "HSE06, relaxed": 2.84}}, "to_add_for_a_free_energy_eV": {"for its H, against 0.05 bar of H₂": {"100 °C": 0.31}, "note": "Those two gases can't be in equilibrium together. In H₂, water sets a far lower potential for O, which wasn't calculated."}}, {"charge": "0", "starting_structures": "8, of which 8 gave electrons to the conduction band", "no_form": "r²SCAN found none here, and the hybrids weren't tried."}, {"charge": "−1", "starting_structures": "119, of which 74 gave electrons to the conduction band, 4 went to another place or bonding and 3 trapped their charge elsewhere in the film", "hydrogen_is": "H on metal", "hydrogen": [{"nearest_O_Å": 2.431, "its_metals": "Ga at 1.71 Å (3 O), Ga at 1.77 Å (4 O)", "Bader_charge_e": -0.49}], "trapped_electrons": {"of_the_highest_filled_level": "In with 3 O has 26% (and gains 0.82 e), In with 5 O has 12% (and gains 0.32 e)", "closest_of_those_metals": "In–In at 2.89 Å, against 3.38 in the perfect film"}, "from_the_chosen_site_Å": 1.08, "film's_change": {"furthest_move": "O by 1.47 Å", "move_over_0.5_Å": "3 O, 1 Zn and 2 In", "bonds_broken": "2 In–O and 1 Zn–O", "bonds_made": "2 In–O, 1 Ga–O and 2 Zn–O"}, "atoms_within_3.5_Å_xyz": "H 0.00 0.00 0.00; Ga -1.25 -0.07 -1.16; Ga 1.73 0.23 -0.29; O 1.78 -1.14 1.20; O -1.53 1.72 -0.96; Zn -0.60 2.30 1.01; O -0.27 -0.96 -2.41; O 2.01 1.54 1.03; O 1.55 1.33 -1.85; O -1.59 -1.35 1.82; In 0.04 -2.56 1.13; O -0.27 1.30 2.63; O -2.92 -0.91 -1.07; In 1.67 0.34 2.83; In 0.05 -3.02 -1.72", "H's_wavenumbers_cm⁻¹": [1533, 983, 785], "trapped_electrons'_Kohn–Sham_level_eV": {"r²SCAN": -0.35, "HSE06": -0.93, "DD-PBE0": -1.7, "HISS": -1.45, "HSE06, relaxed": -0.98}, "formation_energy_eV": {"r²SCAN": 5.22, "HSE06": 4.93, "DD-PBE0": 4.61, "HISS": 5.1, "HSE06, relaxed": 4.88}, "of_which_the_images'_correction_in_r²SCAN_eV": 0.07, "to_add_for_a_free_energy_eV": {"note": "Those two gases can't be in equilibrium together. In H₂, water sets a far lower potential for O, which wasn't calculated."}}], "level_(+1/−1)_from_the_conduction_edge_eV": {"r²SCAN": 1.01, "HSE06": 0.87, "DD-PBE0": 0.53, "HISS": 0.67, "HSE06, relaxed": 0.84}, "that_level_with_the_lower_forms_one_hop_away_eV": {"r²SCAN": 1.24, "HSE06": 1.05, "DD-PBE0": 0.7, "HISS": 0.8, "HSE06, relaxed": 1.02}, "stable_charge_at_the_conduction_edge,_before_any_hop": {"r²SCAN": "+1", "HSE06": "+1", "DD-PBE0": "+1", "HISS": "+1", "HSE06, relaxed": "+1"}, "those_methods_agree_on_it": true, "formation_energy_of_this_site's_vacancy_with_no_H,_before_any_settling_elsewhere,_by_charge_eV": {"+2": {"r²SCAN": 2.95, "HSE06": 3.06, "DD-PBE0": 3.81, "HISS": 4.0, "HSE06, relaxed": 3.11}, "0": {"r²SCAN": 4.1, "HSE06": 3.98, "DD-PBE0": 4.05, "HISS": 4.59, "HSE06, relaxed": 3.97}}, "energy_of_filling_it_from_H₂,_for_each_H,_with_electrons_at_the_conduction_edge_eV": {"from charge 0 to +1": {"r²SCAN": -0.91, "HSE06": -0.8, "DD-PBE0": -0.5, "HISS": -0.84, "HSE06, relaxed": -0.76}, "from charge +2 to +1": {"r²SCAN": 0.24, "HSE06": 0.12, "DD-PBE0": -0.25, "HISS": -0.25, "HSE06, relaxed": 0.1}}, "note_on_the_runs": "A run of rough relaxations has up to four, with the time of all and the steps of the longest.", "run_times": ["rough r²SCAN relaxations of a search, in our DFT code, 14 runs (168 atoms): 52 to 501 s each on 8 vCPUs (AMD EPYC).", "relaxations with a learned potential, and not DFT, 2 runs (168 atoms): 8 s each on one shared H100.", "rough r²SCAN relaxations of a search, in our DFT code, 50 runs (168 atoms): 204 to 2,906 s each on 4 vCPUs (AMD EPYC, AMD EPYC 9755, Intel Xeon).", "r²SCAN relaxation and single point, in our DFT code, 5 runs (168 atoms): 231 to 509 s each on 8 vCPUs (AMD EPYC, AMD EPYC 9755, Intel Xeon).", "single points in HSE06, DD-PBE0, HISS, with the search for lower states, in our DFT code, 2 runs (168 atoms): 41 to 71 s each on one H100.", "HSE06 relaxation and single point, in our DFT code, 2 runs (168 atoms): 24 s each on one H100.", "single points in HSE06, DD-PBE0, HISS, with the search for lower states, in our DFT code, 2 runs (168 atoms): 43 to 50 s each on one H200.", "HSE06 relaxation and single point, in our DFT code, 2 runs (168 atoms): 20 to 34 s each on one H200.", "r²SCAN force constants by finite differences, in our DFT code, 3 runs (168 atoms): 244 to 358 s each on 8 vCPUs (AMD EPYC, AMD EPYC 9755).", "the molecule O₂ in each method, in our DFT code (2 atoms): 291 s on 8 vCPUs (AMD EPYC).", "the molecule H₂ in each method, in our DFT code (2 atoms): 179 s on 8 vCPUs (AMD EPYC).", "r²SCAN relaxation and single point, in our DFT code (168 atoms): 16 s on one H200.", "single points in r²SCAN, HSE06, DD-PBE0, HISS, with the search for lower states, in our DFT code (168 atoms): 123 s on one H200.", "single points in HSE06, with the search for lower states, in our DFT code (168 atoms): 40 s on one H200."]}